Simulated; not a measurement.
{"formula": "V3O5F", "space_group": "P2/m", "property": "a calculation that gave no result", "of": {"calculation": "a fit to the energies of spin orders", "settings": {"transition": "Curie"}}, "method": {"name": "a fit to the energies of spin orders, for the crystal as relaxed in r²SCAN+U (U = 1 eV on V)", "program": "The DFT code for the ground state"}, "notes": ["The remaining notes are on the crystal's structure and ground state.", "In our tests on oxides, the gap in r²SCAN with a U missed measured ones by 0.5 eV on average, and was about as often too wide as too narrow.", "r²SCAN+U can choose the wrong magnetic order, or give one to a crystal that really has none."], "structure": {"cell": {"a": 4.54, "b": 2.977, "c": 13.651, "beta": 92.82}, "sites": [["V", "1a", 0, 0, 0], ["V", "1h", 0.5, 0.5, 0.5], ["V", "2m", 0.0229, 0, 0.6576], ["V", "2n", 0.4668, 0.5, 0.8437], ["O", "2m", 0.2946, 0, 0.4308], ["O", "2m", 0.2982, 0, 0.7656], ["O", "2m", 0.3001, 0, 0.1059], ["O", "2n", 0.2006, 0.5, 0.6003], ["O", "2n", 0.2072, 0.5, 0.9339], ["F", "2n", 0.1932, 0.5, 0.2691]], "relaxed_in": "r²SCAN+U (U = 1 eV on V)", "starting_structure": "a calculated one from the Alexandria database"}, "ground_state": {"method": "r²SCAN+U", "program": "dft", "energy_above_hull_meV_per_atom": 0, "magnetic_order": "ferromagnetic"}, "notes_on_the_results": {"notes": ["The calculation in r²SCAN+U (U = 1 eV on V) gave no ordering temperature. The couplings were to be fitted to the energies of collinear orders. 14 runs were made, in cells of up to 36 atoms, of which 5 are left out, for moments that changed their sizes or directions. The k-meshes have 60 to 120 points. That leaves too few to fix the couplings, so there are no values. Spins that turn over or change size with their order don't follow a Heisenberg model."]}, "run_times": {"this_calculation": ["r²SCAN+U single point, 14 runs (spin-polarised): from 16 s (18 atoms, 120 k-points) to 51 s (36 atoms, 60 k-points) on 16 vCPUs (Intel Xeon), summing to 6.8 min."]}}